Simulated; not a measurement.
{"formula": "BaSnO3", "space_group": "Pm-3m", "property": "Bader charges", "method": {"name": "r²SCAN, with Bader's analysis of the density", "program": "our DFT code", "known_error": "In our tests on over 100 crystals, our DFT code's and VASP's mean charges of an element differed by 0.01 e in the median, and by about 0.3 e at most, in perchlorates, where our DFT code's match a calculation with all the electrons."}, "notes": ["A Bader charge is not an oxidation state: in a salt it's usually smaller, and in an alloy it also counts how the atoms share the space.", "Our own script averages the atoms' charges, and gives any maximum of the density on a bond between two like atoms of a non-metal or metalloid to those atoms.", "The values leave out spin–orbit coupling.", "The remaining notes are on the crystal's structure and ground state.", "The gap of an oxide of Zn, Cd, In or tetravalent Sn in r²SCAN is often half the real one."], "values": {"mean_charges_e": {"Ba": 1.58, "Sn": 2.59, "O": -1.39}, "mean_basin_volumes_Å3": {"Ba": 21.6, "Sn": 9.5, "O": 13.1}}, "structure": {"cell": {"a": 4.131}, "sites": [["Ba", "1a", 0, 0, 0], ["Sn", "1b", 0.5, 0.5, 0.5], ["O", "3c", 0, 0.5, 0.5]], "relaxed_in": "r²SCAN", "starting_structure": "a calculated one from the Open Quantum Materials Database"}, "ground_state": {"method": "r²SCAN", "program": "our DFT code", "energy_above_hull_meV_per_atom": 0, "magnetic_order": "none"}, "notes_on_the_results": {"notes": ["The remaining notes are on the crystal's structure and ground state.", "The crystal's relaxation began in space group Imma with 10 atoms in the primitive cell, and ended within 0.03 Å of the higher symmetry of space group Pm-3m."]}, "run_times": {"this_property": ["Our DFT code, r²SCAN single point with Bader charges (5 atoms, 9×9×9 k-mesh): 4 s on 4 vCPUs (AMD EPYC)."]}}